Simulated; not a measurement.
{"formula": "BiTa2O6F", "space_group": "Imma", "property": "refractive index and optical absorption", "method": {"name": "r²SCAN by independent particles, moved to HSE06's gap, without excitons, local fields, phonons or spin–orbit coupling", "program": "dft", "known_error": "In our tests on 54 crystals with direct gaps over 1.2 eV, it missed the refractive index measured below the gap by 3% on average, while Abbe numbers were about a quarter too high, and absorption near the edge was often only half the measured."}, "notes": ["If p, d or f levels of Bi form a band edge, spin–orbit coupling mixes them, which can brighten a weak or forbidden transition, though not one that parity forbids, and can shrink the spread between polarisations.", "The onsets share the error of HSE06's gap. In our tests on 25 oxides of early transition metals to which it gave 2 to 4 eV, HSE06 missed the measured gap, mostly an edge of absorption, by 0.4 eV on average, and was usually too wide.", "Coordinates of k are in the reciprocal axes of the conventional cell.", "The remaining notes are on the crystal's structure and ground state.", "With spin–orbit coupling a gap in r²SCAN is usually too narrow, so it needn't be nearer the real one than the gap without."], "caution": "Some of these results are doubtful; see the notes after them.", "values": {"refractive_index_at_long_wavelengths": 2.15, "electronic_permittivity": 4.62, "refractive_index_at_589_nm": 2.22, "refractive_index_at_589_nm_by_polarisation": {"along a": 2.23, "along b": 2.24, "along c": 2.19}, "birefringence_at_long_wavelengths": 0.049, "birefringence_at_589_nm": 0.053, "abbe_number": 23, "onset_of_direct_absorption_at_1_per_μm_eV": 4.42, "onset_above_band_gap_eV": 0.64, "onset_of_direct_absorption_at_10_per_μm_eV": 5.14, "direct_absorption_at_589_nm_per_μm": 0, "efficiency_of_an_ideal_solar_cell_0.5_μm_thick_by_direct_absorption_percent": 0.0}, "structure": {"cell": {"a": 7.305, "b": 7.511, "c": 10.423}, "sites": [["Bi", "4a", 0, 0, 0], ["Ta", "4b", 0, 0, 0.5], ["Ta", "4c", 0.25, 0.25, 0.25], ["O", "4e", 0, 0.25, 0.1774], ["O", "4e", 0, 0.25, 0.5526], ["O", "16j", 0.2025, 0.0641, 0.3793], ["F", "4e", 0, 0.25, 0.8848]], "relaxed_in": "r²SCAN", "starting_structure": "a calculated one from the Materials Project"}, "ground_state": {"method": "r²SCAN", "program": "dft", "energy_above_hull_meV_per_atom": 75, "magnetic_order": "none"}, "notes_on_the_results": {"notes": ["Every transition is moved up by 0.96 eV, which makes the least direct gap 3.81 eV, as in HSE06. The band gap in HSE06 is 3.78 eV, and without phonons nothing is absorbed between the two.", "The transition across r²SCAN's least direct gap, at the zone-boundary point k = (0, 0, 1), is forbidden or nearly so: its Kane energy 2|p|²/m is under 0.01 eV. The first transition at that point whose mean Kane energy is 1 eV or more lies 1.71 eV higher.", "Direct absorption that is under 1 per μm, but can still matter in a thick piece, begins at the least direct gap of 3.81 eV.", "Some polarisation reaches 1 per μm at 4.39 eV, and at 4.56 eV all of them do, a spread of 0.16 eV. By axis, it is first reached at 4.39 eV along a, 4.45 eV along b and 4.56 eV along c.", "Up to 11 eV, the mean ε₂, smoothed, has a peak of 14 at 5.9 eV.", "Spin–orbit coupling, which is left out, narrows the least direct gap by 0.50 eV, and may move the onsets by as much.", "The remaining notes are on the crystal's structure and ground state.", "Without spin–orbit coupling, a wide gap in r²SCAN of an oxide of Bi is typically within about 10% of the measured edge of absorption."]}, "run_times": {"this_property": ["HSE06 single point with band energies (20 atoms, 45 k-points, bands at 6 k-points): 42 s on 16 vCPUs (AMD EPYC).", "r²SCAN single point with independent-particle optics, 2 runs (20 atoms, 4×4×4 k-mesh): 23 s (1 k-point for the optics, 52 empty bands) and 7.2 min (81 empty bands) on 4 vCPUs (AMD EPYC).", "Together these used 41 vCPU-minutes."]}}